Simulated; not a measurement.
{"formula": "BaSrMgSbAs", "space_group": "Cmc2_1", "property": "spin–orbit splittings at the band edges", "method": {"name": "r²SCAN with spin–orbit coupling", "program": "dft", "known_error": "In our tests on 11 semiconductors with no atom heavier than tellurium, r²SCAN's split-off energies were typically 5% under the measured ones (in Carrier and Wei, arXiv:cond-mat/0403409), while its gaps are usually too narrow, and its spin splittings have had only one test against measurement (Sakano et al., arXiv:1205.3005)."}, "notes": ["The bands, and so the gap, were made self-consistent with spin–orbit coupling, with no atom moved.", "Coordinates of k are in the reciprocal axes of the conventional cell.", "The remaining notes are on the crystal's structure and ground state.", "The gap in r²SCAN+rVV10 is typically 20 to 30% too narrow, by our tests.", "With spin–orbit coupling a gap in r²SCAN+rVV10 is usually too narrow, so it needn't be nearer the real one than the gap without."], "caution": "Some of these results are doubtful; see the notes after them.", "structure": {"cell": {"a": 4.671, "b": 17.313, "c": 8.211}, "sites": [["Ba", "4a", 0, 0.039, 0], ["Sr", "4a", 0, 0.196, 0.322], ["Mg", "4a", 0, 0.4071, 0.1365], ["Sb", "4a", 0, 0.1774, 0.7143], ["As", "4a", 0, 0.4429, 0.8014]], "relaxed_in": "r²SCAN+rVV10", "starting_structure": "a calculated one from the Open Quantum Materials Database"}, "values": {"r²SCAN_gap_without_the_coupling_eV": 1.41, "r²SCAN_gap_with_the_coupling_eV": 1.29, "valence_top_at": "Γ", "conduction_bottom_at": "zone-boundary point k = (0, 1, 0)", "valence_spin_splitting_meV": 0, "valence_spin_splitting_coefficient_α_eV_Å": "under 0.05", "conduction_spin_splitting_meV": 0, "conduction_spin_splitting_coefficient_α_eV_Å": 0.07}, "ground_state": {"method": "r²SCAN+rVV10", "program": "dft", "energy_above_hull_meV_per_atom": 80, "magnetic_order": "none"}, "notes_on_the_results": {"notes": ["Without the coupling, the valence edge at Γ has three levels within 171 meV. With it, the second pair of levels there lies 112 meV lower than the first, and the third 378 meV lower. The closest fit to one threefold level has a split-off energy of 289 meV. That doesn't count as a value, since without the coupling another level lies only 267 meV beyond them, and may be among those pairs.", "Without the coupling, the conduction edge isn't a threefold level that lies clear of the other bands, so it gets no split-off energy.", "Spins at the valence edge: the band's two branches lie within 1 meV of each other. Near Γ they have no splitting that is linear in k, or one with a coefficient under 0.05 eV Å. The fit gives about 0.045, which is too small to be resolved here.", "Spins at the conduction edge: the band's two branches lie within 1 meV of each other. Near the zone-boundary point k = (0, 1, 0) they part by 2αk, with a linear coefficient α of 0.07 eV Å along [1 0 0], under 0.05 along [0 1 0], and next to nothing at right angles to both. The spins circle round the point at right angles to k, in Rashba's pattern. Their component along any one axis makes up at most 85% of their squared length, with each direction of k weighted by its splitting squared. Rashba's pattern makes up 86% of the spins' squared length, with the same weights."]}, "run_times": {"this_property": ["r²SCAN single point, 2 runs (10 atoms): 17 s (36 k-points) and 41 s (144 k-points) on 4 vCPUs (Intel Xeon).", "r²SCAN single point with band energies, 2 runs (10 atoms, 36 k-points): 25 s (bands at 16 k-points) and 81 s (bands at 47 k-points) on 4 vCPUs (Intel Xeon).", "r²SCAN+SOC single point with band energies (10 atoms, 36 k-points, with a search for the band edges over many further k-points): 81 s on 16 vCPUs (Intel Xeon).", "Together these used 33 vCPU-minutes."]}}